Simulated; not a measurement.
{"film": "amorphous In–Zn oxide (In:Zn = 1:1)", "defect": "one added H", "method": "Plane-wave PAW DFT in VASP 6.6.1, with the potentials In_d, Ga_d_GW, Zn, O and H, at 450 eV, in a periodic amorphous cell of about 72 metal atoms, made self-consistent at the one k-point (¼, ¼, ¼). Each run begins with a rough one in PBEsol, which in a charged cell gives a BRMIX warning, as it starts from neutral atoms. Every run is a single point at a structure that r²SCAN relaxed in our DFT code, in a cell that a learned potential had quenched. A defect's structure is a minimum from a search about one site. It needn't be the lowest there, nor its charge the stable one. The cell has one defect for about 100 O, and a uniform background cancels any charge. Its O are matched to the perfect film's by the least movement, which also names any vacant site, and a distance from the defect is from the nearest of that site and its H. r²SCAN and LAK are meta-GGAs, and HSE06 is a screened hybrid. A quadrupole coupling, as NMR sees it, is C_Q = eQV_zz/h, where V_zz is the largest principal value in size of the electric field gradient at the nucleus, with the atoms at rest and no spin. η is that tensor's asymmetry, from 0 to 1, and near 1 the sign of C_Q means little. Q is 2.85783 for ²H, −25.58 for ¹⁷O, 772 for ¹¹⁵In, 107 for ⁷¹Ga and 122 for ⁶⁷Zn, in mb (Pyykkö, Mol. Phys. 116, 1328, 2018), the last good to 8%. The cores are frozen, so their polarisation is left out. The atoms described are any H, any hydroxyl's O, the nearest metal to any H on metal and, where electrons are trapped, the nearby metal or pair of metals whose spheres gain most s electrons in r²SCAN. Beside an H, those must also match the metals that hold the electrons in our DFT code. If that leaves no O or no metal, the most changed one is added, which is that within 4 Å whose 1s level the defect moves most, up or down. In, Ga and Zn count as bonded to O within 2.65, 2.35 and 2.5 Å, and to H within 2.45, 2.2 and 2.25, and H to O within 1.3.", "film's_making": "The film is modelled by 7 cubic, periodic and stoichiometric cells of 162 atoms, with no surface and no hydrogen of their own. A learned potential cooled each from a melt, at 10 K/ps from 1,900 to 700 K, at no pressure. 5 more of this film's cells were dropped for beginning to crystallise. r²SCAN relaxed the cells to zero pressure, though a cube keeps a shear stress of about 1 GPa, and aged them: it put a vacancy (neutral, and +2) or a proton at each O, or a hydride beside each metal atom, relaxed, undid that and relaxed again, and kept any form that was over 0.04 eV lower with no O–O or metal–metal bond. A wider search can still find lower ones. A sputtered or ALD film isn't made so, and its structure may differ.", "known_errors": "Against PySCF's r²SCAN with all electrons in 11 small molecules, the gradients at In, Ga and Zn were on average 10 to 12% too small with the usual potentials, and 2 to 4% with semicore ones, which free the next s and p shells. With either they were about 4% too small at O, and 3% too large at H. In four cells of amorphous InGaZnO₄, semicore potentials raised In's by 10%, Ga's by 9% and Zn's by 4%. No value here is corrected for that. In five defects' cells with the usual potentials, a cutoff of 600 eV or four k-points moved an element's in r²SCAN by under 1% on average. No larger cell was tried, and no second code has repeated a film.", "lab_check": "Against seven measured couplings of Zn, Ga and O in crystalline oxides and hydroxides, r²SCAN's median miss was 20%, which misses our bar of 15%, LAK's 20% and HSE06's 18%. r²SCAN's were 20 to 26% too small at three Ga, 43% at the one Zn, and up to 17% too large at three O. With semicore potentials, which we tried afterwards, its median miss was 18%. We found none at In or H, or in a film.", "series": "Quadrupole couplings: added H atoms in amorphous In–Zn oxide (In:Zn = 1:1)", "cell": {"name": "cell 5, site 127", "atoms_with_no_defect": "In36 Zn36 O90", "side_Å": 12.79, "film's_density_g/cm³": 6.32}, "charge": "−1", "hydrogen_is": "a hydroxyl", "atoms_within_4_Å_of_the_defect_or_described_below,_by_their_numbers_in_this_cell,_xyz_in_Å": "H 162: 0.00 0.00 0.00; O 110: -0.45 -0.74 -0.45; O 127: 1.46 1.13 0.73; Zn 55: 2.48 0.09 -0.49; O 133: -0.88 -0.16 2.40; In 30: -1.20 -1.89 1.30; In 2: -2.27 -0.27 -1.53; Zn 51: 0.89 2.63 -0.23; O 126: -3.00 1.21 0.16; O 145: -2.98 -1.71 0.10; O 100: 2.51 -0.27 -2.34; In 32: 2.44 -1.64 1.88; In 7: -2.51 1.15 2.19; O 125: -1.92 1.55 -2.52; O 153: 0.97 2.62 -2.22; Zn 68: 1.89 -3.07 -0.11; O 81: -0.82 3.59 -0.25; Zn 46: 1.74 1.24 -3.30; In 12: 2.38 1.88 2.54", "about_this_form": ["In r²SCAN this form's highest filled level lies over the conduction edge or within 0.3 eV of it, so in a larger cell the band may take its electrons.", "Its H is bonded as at charge +1, and metals nearby trap the two further electrons. Except in Ga-rich films with no In, such forms nearly always lie over their site's form at +1 in HSE06, even with the Fermi level at the conduction edge.", "The film doesn't go back once this defect is undone, so its changes include a lasting rearrangement."], "nuclei": [{"nucleus": "²H of atom 162", "is": "a hydroxyl's H", "neighbours_(and_how_many_O_each_metal_has)": "nearest O at 0.978 and 1.98 Å; its O has In at 2.16 Å (6 O), In at 2.22 Å (5 O)", "C_Q_MHz": {"r²SCAN": 0.257, "LAK": 0.256, "HSE06": 0.258}, "η": {"r²SCAN": 0.03, "LAK": 0.03, "HSE06": 0.03}}, {"nucleus": "¹⁷O of atom 110", "is": "a hydroxyl's O", "neighbours_(and_how_many_O_each_metal_has)": "In at 2.16 Å (6 O), In at 2.22 Å (5 O); H at 0.978 Å", "from_the_defect_Å": 0.98, "in_the_perfect_film": "Zn at 1.94 Å (4 O), Zn at 2.03 Å (4 O), In at 2.14 Å (5 O), In at 2.16 Å (5 O)", "moved_from_there_Å": 2.14, "in_the_perfect_film_in_r²SCAN": {"C_Q_MHz": -2.49, "η": 0.25}, "C_Q_MHz": {"r²SCAN": -5.59, "LAK": -5.82, "HSE06": -5.65}, "η": {"r²SCAN": 0.85, "LAK": 0.77, "HSE06": 0.86}}, {"nucleus": "¹¹⁵In of atom 32", "is": "a metal with a share of the trapped electrons", "neighbours": "O at 2.08, 2.14, 2.31 and 2.39 Å; nearest metal Zn at 2.51 Å", "from_the_defect_Å": 3.5, "in_the_perfect_film": "O at 2.07, 2.10, 2.14, 2.19 and 2.20 Å; nearest metal Zn at 2.92 Å", "moved_from_there_Å": 0.38, "s_electrons_gained_in_r²SCAN": 0.16, "in_the_perfect_film_in_r²SCAN": {"C_Q_MHz": -81, "η": 0.1}, "C_Q_MHz": {"r²SCAN": -379, "LAK": -395, "HSE06": -403}, "η": {"r²SCAN": 0.24, "LAK": 0.24, "HSE06": 0.23}}, {"nucleus": "⁶⁷Zn of atom 68", "is": "a metal with a share of the trapped electrons", "neighbours": "O at 1.91, 2.00 and 2.09 Å; nearest metal In at 2.51 Å", "from_the_defect_Å": 3.61, "in_the_perfect_film": "O at 1.91, 1.94, 1.94 and 2.03 Å; nearest metal In at 2.92 Å", "moved_from_there_Å": 0.21, "s_electrons_gained_in_r²SCAN": 0.06, "in_the_perfect_film_in_r²SCAN": {"C_Q_MHz": 15.8, "η": 0.56}, "C_Q_MHz": {"r²SCAN": -21.8, "LAK": -22.5, "HSE06": -22.8}, "η": {"r²SCAN": 0.47, "LAK": 0.49, "HSE06": 0.48}}], "other_atoms_within_4_Å": {"columns": "the atom (and its neighbours), its distance from the defect in Å, C_Q in MHz in the perfect film in r²SCAN, the same here in r²SCAN, LAK and HSE06, and η here in r²SCAN", "rows": ["O 127 (InZn2) 1.98 5.10 3.36 3.11 3.50 0.59", "Zn 55 (3 O, was 4 O) 2.53 -23.3 48.9 49.4 49.3 0.37", "O 133 (In3) 2.56 6.26 5.96 5.54 6.25 0.16", "In 30 (5 O) 2.59 177 204 200 214 0.90", "In 2 (6 O, was 5 O) 2.75 -299 169 167 178 0.42", "Zn 51 (4 O) 2.78 -27.6 -22.4 -22.6 -23.7 0.50", "O 126 (In4) 3.23 2.63 2.92 2.65 3.14 0.72", "O 145 (In4, was In3) 3.44 3.57 2.92 2.75 3.04 0.49", "O 100 (InZn3, was InZn2) 3.44 4.41 3.21 2.95 3.34 0.46", "In 7 (5 O, was 6 O) 3.52 -238 -200 -199 -209 0.55", "O 125 (In3) 3.52 6.01 5.81 5.31 6.14 0.32", "O 153 (InZn3) 3.57 -2.66 -2.94 -2.80 -3.06 0.11", "O 81 (In3Zn) 3.69 2.86 2.90 2.70 3.09 0.89", "Zn 46 (4 O) 3.93 18.5 20.4 21.0 21.0 0.39", "In 12 (5 O) 3.95 143 170 169 179 0.77"]}, "run_times": ["r²SCAN ground state, with core levels and field gradients, in VASP, 2 runs (162 to 163 atoms): 830 to 1,143 s each on 16 vCPUs (AMD EPYC).", "LAK ground state, with core levels and field gradients, in VASP (163 atoms): 963 s on 16 vCPUs (AMD EPYC).", "HSE06 ground state, with core levels and field gradients, in VASP (163 atoms): 2,489 s on 16 vCPUs (Intel Xeon)."]}